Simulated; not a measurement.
{"formula": "Mg3Sn(CO3)4", "space_group": "R32", "property": "Seebeck coefficient against doping and temperature", "of": {"carriers": "electrons"}, "method": {"name": "Boltzmann equation at a constant relaxation time, on r²SCAN's bands with spin–orbit coupling", "program": "The DFT code and BoltzTraP2 26.3.1", "known_error": "In our only tests with gaps over 1 eV in r²SCAN, on three oxides and TiCoSb, whose gaps reach 2.2 eV, it fell short of all 14 measured coefficients, typically by a third."}, "notes": ["BoltzTraP2 interpolated the bands from 115 k-points that symmetry leaves distinct, and misses further points near the edges by about 1 meV.", "Each mass is that of one parabolic band with as many electrons and the same conductivity or Seebeck coefficient.", "The values without an axis are for grains of all orientations side by side.", "While one sign of carrier conducts, the coefficient depends on how the relaxation time changes with energy, and not on its length. The second set of values has scattering in proportion to the density of states, which in doped crystals missed measurements by more, nearly always falling short, and sometimes had the wrong sign.", "The highest power factor is sought among the dopings of 10¹⁷ to 10²¹ per cm³ that give the coefficient the carriers' own sign, and leave the Fermi level within 0.5 eV of the gap.", "Doping only moves the Fermi level in the static crystal's bands, which is crude at 10²¹ per cm³. Phonon drag and polarons are left out, and whether the crystal can be so doped or so heated isn't calculated.", "The remaining notes are on the crystal's structure and ground state.", "The gap in r²SCAN is typically 20 to 30% too narrow, by our tests.", "With spin–orbit coupling a gap in r²SCAN is usually too narrow, so it needn't be nearer the real one than the gap without."], "values": {"net_doping_per_cm3": [1e+18, 1e+19, 1e+20, 1e+21], "seebeck_coefficient_microvolt_per_K": {"300 K": [-617, -419, -228, -81], "600 K": [-711, -512, -316, -138], "900 K": [-758, -559, -362, -171]}, "seebeck_coefficient_with_scattering_by_density_of_states_microvolt_per_K": {"300 K": [-557, -360, -172, -30], "600 K": [-649, -451, -256, -89], "900 K": [-706, -508, -311, -130]}, "seebeck_coefficient_by_axis_microvolt_per_K": {"a": {"300 K": [-616, -419, -227, -79], "600 K": [-709, -511, -315, -136], "900 K": [-755, -557, -360, -169]}, "c": {"300 K": [-618, -421, -229, -91], "600 K": [-718, -520, -324, -147], "900 K": [-767, -569, -371, -181]}}, "conductivity_over_relaxation_time_1e18_per_ohm_m_s": {"300 K": [0.011, 0.11, 1.0, 8.1], "600 K": [0.0085, 0.085, 0.83, 7.1], "900 K": [0.007, 0.07, 0.69, 6.2]}, "conductivity_over_relaxation_time_by_axis_1e18_per_ohm_m_s": {"a": {"300 K": [0.013, 0.13, 1.3, 10], "600 K": [0.011, 0.11, 1.0, 8.8], "900 K": [0.0086, 0.086, 0.85, 7.6]}, "c": {"300 K": [0.0053, 0.053, 0.52, 4.3], "600 K": [0.0044, 0.044, 0.44, 3.9], "900 K": [0.0038, 0.038, 0.38, 3.5]}}, "fermi_level_above_the_conduction_band_bottom_eV": {"300 K": [-0.12, -0.06, 0.0, 0.11], "600 K": [-0.31, -0.19, -0.06, 0.09], "900 K": [-0.51, -0.33, -0.15, 0.05]}, "conductivity_mass_in_electron_masses": {"300 K": [2.7, 2.7, 2.7, 3.5], "600 K": [3.3, 3.3, 3.4, 3.9], "900 K": [4.0, 4.0, 4.1, 4.6]}, "seebeck_mass_in_electron_masses": {"300 K": [2.6, 2.6, 2.6, 2.8], "600 K": [2.7, 2.7, 2.7, 2.7], "900 K": [2.6, 2.6, 2.6, 2.5]}, "highest_power_factor_over_relaxation_time_1e10_W_per_m_K2_s": {"300 K": 6.3, "600 K": 14, "900 K": 18}, "doping_at_that_power_factor_per_cm3": {"300 K": 3e+20, "600 K": 7e+20, "900 K": 9e+20}, "seebeck_coefficient_at_that_power_factor_microvolt_per_K": {"300 K": -146, "600 K": -162, "900 K": -177}, "gap_of_these_bands_eV": 4.18}, "structure": {"cell": {"a": 9.58, "c": 7.885}, "sites": [["Mg", "9d", 0.5465, 0, 0], ["Sn", "3a", 0, 0, 0], ["C", "3b", 0, 0, 0.5], ["C", "9e", 0.4536, 0, 0.5], ["O", "9e", 0.5884, 0, 0.5], ["O", "9e", 0.8655, 0, 0.5], ["O", "18f", 0.0113, 0.2122, 0.1902]], "relaxed_in": "r²SCAN", "starting_structure": "a calculated one from the Alexandria database"}, "ground_state": {"method": "r²SCAN", "program": "dft", "energy_above_hull_meV_per_atom": 59, "magnetic_order": "none"}, "notes_on_the_results": {"notes": ["The bands have a gap of 4.18 eV, against a gap of 4.36 eV without spin–orbit coupling.", "Within 0.3 eV of their bottom, the conduction bands have minima at a point near k = (0, 1, 0.08) (2 valleys, in one spin–orbit branch) and at a point near k = (0, 1, 0.25) (2 valleys, in one spin–orbit branch, 0.29 eV higher). Here k is in the reciprocal axes of the conventional cell. Valleys with a barrier of under 15 meV between them count as one. Where the coupling parts the spins, a valley that is named for a point may lie beside it."]}, "run_times": {"this_property": ["r²SCAN+SOC single point with band energies, 2 runs (20 atoms, 54 k-points): 18 s (bands at 29 k-points) and 52 s (bands at 114 k-points) on 16 vCPUs.", "BoltzTraP2, band interpolation and Boltzmann transport (20 atoms, 12 bands, 115 irreducible k-points): 7 s on 4 vCPUs (Intel Xeon).", "BoltzTraP2, band interpolation and search for valleys (20 atoms, 12 bands, 115 irreducible k-points): 3 s on 4 vCPUs (Intel Xeon).", "Together these used 19 vCPU-minutes."]}}